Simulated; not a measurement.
{"material": "amorphous Si₅₅Al₄₅ oxynitride with 38% N", "nominal_atomic_percent": {"Al": 18.06, "N": 22.75, "O": 37.12, "Si": 22.07}, "how_its_cells_were_made": "The learned potential PET-MAD-S 1.6 cooled 6 melts of about 100 atoms (starting temperature 3800 to 4300 K) at 83 to 95 K/ps, with its pressure corrected to DFT's, to 45% of their starting temperature, and then to 300 K in a few ps. VASP, in r²SCAN+rVV10 without spin, then relaxed each glass's atoms and volume at 0 K. Springs kept the hot anions from pairing. So fast a quench leaves more disorder than a real glass has, and the composition may really crystallise or unmix.", "cell": "Number 5 of 6. One cell's values scatter about the glass's.", "atoms_in_the_cell": {"Al": 17, "N": 23, "O": 37, "Si": 23}, "structure": {"method": "A learned potential's quench, last relaxed in r²SCAN+rVV10 by our DFT code.", "cubic_cell_side_angstrom": 10.507, "positions_angstrom": {"Al": [[2.66, 1.0, 1.69], [8.44, 5.05, 5.92], [7.61, 7.67, 5.95], [4.97, 8.0, 1.75], [8.9, 4.63, 0.81], [7.16, 6.32, 3.14], [5.12, 9.03, 7.23], [4.18, 5.98, 7.39], [4.35, 9.4, 10.17], [7.91, 9.21, 3.7], [3.02, 9.96, 4.35], [3.66, 5.0, 4.79], [9.2, 7.84, 1.2], [9.52, 2.23, 9.78], [8.23, 10.22, 6.6], [8.95, 1.32, 1.74], [1.85, 4.49, 6.7]], "N": [[0.86, 5.51, 7.83], [3.6, 3.71, 3.55], [1.03, 8.28, 9.19], [9.16, 4.84, 9.5], [0.5, 2.86, 8.96], [8.55, 2.29, 3.47], [8.92, 8.94, 5.26], [3.23, 2.12, 8.26], [4.75, 7.68, 10.49], [1.08, 9.26, 3.99], [3.73, 4.39, 6.57], [9.84, 4.36, 4.93], [1.07, 2.58, 3.87], [3.65, 0.86, 3.23], [9.19, 9.93, 8.16], [7.1, 1.78, 1.4], [0.61, 8.36, 6.75], [7.55, 4.18, 7.23], [5.61, 2.33, 7.96], [6.09, 2.68, 3.87], [1.18, 4.96, 2.69], [7.57, 1.44, 6.19], [4.49, 10.09, 8.52]], "O": [[2.23, 0.42, 5.61], [2.0, 7.09, 1.03], [4.71, 1.25, 10.51], [9.2, 10.18, 2.66], [3.97, 8.48, 3.23], [4.47, 5.36, 9.01], [4.25, 9.06, 5.59], [8.14, 7.75, 2.58], [0.26, 8.77, 1.31], [6.95, 0.01, 9.89], [2.37, 2.7, 1.39], [6.92, 0.1, 3.93], [5.6, 6.61, 2.53], [6.94, 6.07, 9.51], [5.38, 7.3, 7.79], [9.86, 6.17, 1.27], [4.33, 2.01, 5.61], [8.39, 6.49, 7.18], [4.52, 6.47, 5.13], [2.71, 9.69, 0.52], [0.95, 0.62, 1.93], [10.15, 1.46, 5.44], [9.38, 0.59, 0.08], [6.85, 9.09, 6.84], [10.45, 6.91, 4.43], [2.87, 7.09, 7.35], [9.47, 2.96, 0.96], [6.46, 8.15, 4.47], [7.58, 6.07, 4.82], [1.49, 2.71, 6.58], [5.45, 9.77, 1.28], [7.6, 4.61, 2.14], [1.18, 4.91, 10.46], [8.49, 8.54, 10.36], [8.16, 2.08, 8.77], [1.88, 5.34, 5.14], [1.17, 0.35, 8.16]], "Si": [[1.35, 7.19, 7.8], [4.58, 1.24, 8.82], [0.51, 5.41, 4.24], [1.03, 5.81, 1.25], [0.33, 9.86, 2.63], [7.21, 1.53, 4.56], [6.13, 0.65, 0.66], [4.38, 2.23, 3.97], [9.92, 2.75, 4.38], [7.96, 5.39, 8.41], [1.28, 1.62, 5.28], [0.31, 4.55, 9.13], [1.59, 8.48, 0.27], [0.31, 9.47, 8.05], [1.58, 1.91, 8.13], [2.1, 3.45, 2.78], [8.48, 10.0, 9.69], [4.84, 7.94, 4.51], [5.38, 6.61, 9.4], [4.26, 2.82, 7.03], [7.16, 3.01, 2.58], [7.26, 2.51, 7.53], [0.07, 8.42, 5.12]]}}, "density": {"method": "The volume that VASP's r²SCAN+rVV10 gave after the learned potential's quench.", "known_error": "It was 4% from the measured density (root mean square) in 45 oxide glasses and dense films.", "g_per_cm3": 2.89}, "thermal_conductivity": {"method": "Calculated by the harmonic theory of Allen and Feldman, in r²SCAN+rVV10 without spin, by our plane-wave PAW DFT code. That relaxed the cell's atoms again at its volume, to 0.003 eV/Å, and found its force constants by perturbation theory, at 500 eV and Γ. They were interpolated to 4×4×4 wavevectors, with the long-ranged forces of the Born charges. A mode's diffusivity sums its couplings to the others by the heat flux, and we gave that sum's delta function a Gaussian's standard deviation of 1.6 meV, which is four spacings of the lower half of the modes. The modes have Bose–Einstein statistics, and the structure is frozen at every temperature. Anharmonicity, the long free paths of sound waves, any electrons' heat and a film's interfaces are left out.", "known_error": "It usually reads low, and it failed its check on films. For about 55 bulk oxide glasses at room temperature, it gave a median 0.8 of the measured value, and 0.65 to 1.1 for eight in ten. About a quarter of those were measured as diffusivities, which we multiplied by our own heat capacities. For 19 oxide and nitride films the median was 0.8 too, but that range was 0.5 to 1.6, and it predicted the changes between one laboratory's films no better than assuming none. In–Zn and In–Ga–Zn oxides read 0.45 to 0.75, and no oxide of Hf or Zr could be checked. Other temperatures are nearly unchecked, and the cold values can be much lower still, as Si₃N₄'s was at 100 K.", "at_300_k_w_per_m_k": 1.23, "along_x_y_and_z_at_300_k_w_per_m_k": [1.1, 1.34, 1.24], "by_temperature_w_per_m_k": {"100 K": 0.484, "150 K": 0.755, "200 K": 0.96, "250 K": 1.11, "300 K": 1.23, "400 K": 1.38, "500 K": 1.47, "600 K": 1.53}}, "dielectric_response": {"method": "Perturbation theory in r²SCAN+rVV10 by our DFT code, on a shifted 2×2×2 mesh, with the ions' part from the harmonic modes at Γ. One soft mode can dominate that part in a cell.", "known_error": "These weren't themselves checked against measurements. In 356 oxide cells both constants were a median 2% above those of a method in VASP, whose static constant erred by about 25% against measured oxides. That one was 1.6 to 1.8 times too high for five of nine films with much La or Zr, and only 0.4 to 0.6 of the four highest measured constants, those of Nb₂O₅, SrTa₂O₆, LaLuO₃ and a bismuth borate.", "electronic_dielectric_constant": 3.1, "static_dielectric_constant": 7.84, "mean_born_charges_e": {"Al": 2.77, "N": -2.2, "O": -1.87, "Si": 3.17}}, "run_times": ["r²SCAN+rVV10 relaxation, perturbation theory with a field and Allen–Feldman sums in our DFT code (100 atoms): 344 s on 16 vCPUs (AMD EPYC)."]}